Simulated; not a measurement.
{"formula": "ScPd6Ag", "space_group": "P4/mmm", "property": "Bader charges", "method": {"name": "r²SCAN, with Bader's analysis of the density", "program": "our DFT code", "known_error": "In our tests on over 100 crystals, our DFT code's and VASP's mean charges of an element differed by 0.01 e in the median, and by about 0.3 e at most, in perchlorates, where our DFT code's match a calculation with all the electrons."}, "notes": ["Sites are numbered by element in the order of the structure's list, and are given only where an element's atoms differ by 0.05 e or more.", "A Bader charge is not an oxidation state: in a salt it's usually smaller, and in an alloy it also counts how the atoms share the space.", "Our own script averages the atoms' charges, and gives any maximum of the density on a bond between two like atoms of a non-metal or metalloid to those atoms.", "Electrons between the atoms, as in an electride, count as an atom's unless the density has a maximum there."], "values": {"mean_charges_e": {"Sc": 1.68, "Pd": -0.31, "Ag": 0.16}, "charges_of_unlike_sites_e": {"Pd1": -0.48, "Pd2": -0.1, "Pd3": -0.31}, "mean_basin_volumes_Å3": {"Sc": 9.7, "Pd": 16.7, "Ag": 15.1}}, "structure": {"cell": {"a": 3.959, "c": 7.963}, "sites": [["Sc", "1a", 0, 0, 0], ["Pd", "1c", 0.5, 0.5, 0], ["Pd", "1d", 0.5, 0.5, 0.5], ["Pd", "4i", 0, 0.5, 0.2476], ["Ag", "1b", 0, 0, 0.5]], "relaxed_in": "r²SCAN", "starting_structure": "a calculated one from the Alexandria database"}, "ground_state": {"method": "r²SCAN", "program": "our DFT code", "energy_above_hull_meV_per_atom": 24, "magnetic_order": "none"}, "run_times": {"this_property": ["Our DFT code, r²SCAN single point with Bader charges (8 atoms, 810 k-points): 19 s on 4 vCPUs (AMD EPYC)."]}}